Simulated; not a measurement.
{"formula": "Pd3AuSn", "space_group": "C2/c", "property": "plasma frequency and Fermi velocity", "method": {"name": "r²SCAN", "program": "The DFT code and BoltzTraP2 26.3.1", "known_error": "In our tests on 28 metals, its plasma frequencies missed the measured ones by 13% in the median and were mostly too high, most of all in the magnets Fe and FeSn, at 1.7 and 2.6 times the measured."}, "notes": ["BoltzTraP2 interpolated the bands from 997 irreducible k-points. The sums over the Fermi surface are at 300 K, without spin–orbit coupling. The plasma frequency is Drude's, unscreened. All electrons are taken to have one mean free path λ, which isn't calculated. Correlations that make electrons heavier are left out."], "values": {"plasma_frequency_eV": 5.82, "rms_fermi_velocity_1e5_m_per_s": 7.54, "resistivity_times_mean_free_path_1e-16_ohm_m2": 11.5, "lowest_plasma_frequency_eV": 5.2, "highest_plasma_frequency_eV": 6.51, "resistivity_times_mean_free_path_along_best_axis_1e-16_ohm_m2": 9.65, "resistivity_times_mean_free_path_along_worst_axis_1e-16_ohm_m2": 13.8}, "structure": {"cell": {"a": 4.759, "b": 14.889, "c": 4.774, "beta": 104.02}, "sites": [["Pd", "4e", 0, 0.0514, 0.25], ["Pd", "4e", 0, 0.2499, 0.25], ["Pd", "4e", 0, 0.448, 0.25], ["Au", "4e", 0, 0.853, 0.25], ["Sn", "4e", 0, 0.6434, 0.25]], "relaxed_in": "r²SCAN", "starting_structure": "a calculated one from the Alexandria database"}, "ground_state": {"method": "r²SCAN", "program": "dft", "energy_above_hull_meV_per_atom": 43, "magnetic_order": "none"}, "notes_on_the_results": {"notes": ["The plasma frequency is 6.51 eV at 3° from [10−1], 5.69 along b and 5.20 at 3° from [101], with a root mean square of 5.82. On their own k-mesh, these sums have 0.37 states per eV and atom at the Fermi level.", "The resistivity times λ is 9.65 × 10⁻¹⁶ Ω m² along [10−1], 11.9 along b and 13.8 along [101], with a harmonic mean of 11.5."]}, "run_times": {"this_property": ["r²SCAN single point with band energies, 5 runs (10 atoms, 280 k-points): from 8 s (bands at 138 k-points) to 27 s (bands at 997 k-points) on 16 vCPUs, summing to 92 s.", "BoltzTraP2, band interpolation and Boltzmann transport, 3 runs (10 atoms, 7 bands): from 9 s (138 irreducible k-points) to 12 s (997 irreducible k-points) on 4 vCPUs (AMD EPYC), summing to 30 s.", "Together these used 27 vCPU-minutes."]}}